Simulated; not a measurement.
{"material": "rutile TiO₂ with 2 Sc for Ti and 2 Ta for Ti in 8 formula units, in the lowest arrangement found, stress-free", "wanted": "its permittivity, soft modes and gap, as a capacitor's dielectric", "series": ["rutile TiO₂ with 2 M for Ti and 2 Ta for Ti in 8 formula units, in the lowest arrangement found, stress-free: M changes", "rutile TiO₂ with 2 Sc for Ti in 8 formula units, made neutral, in the lowest arrangement found, stress-free: what makes it neutral changes", "rutile TiO₂ with 2 Sc for Ti and 2 M for Ti in 8 formula units, in the lowest arrangement found, stress-free: M changes", "rutile TiO₂ with n times 1 Sc for Ti and 1 Ta for Ti, in the lowest arrangement found, stress-free: the share changes"], "method": "Plane-wave PAW DFT in VASP 6.6.1 (a patched build, r10), at 0 K and without spin, in a neutral periodic cell, Ti₄Sc₂Ta₂O₁₆. It has a cutoff of 600 eV, mostly the GW potentials, a correction for Pulay stress, and 16 k-points, moved a quarter of a step off Γ. The learned potential PET-MAD relaxed all 30 distinct arrangements of the added and missing atoms. It then searched for distortions from 204 shaken starts, and PBEsol relaxed its lowest 6 minima and went on from the lowest. The arrangements had two searches, of which the second and longer favoured symmetric ones, and replaced the first only if PBEsol put it 3 meV per formula unit lower. As the cell repeats, its added Sc and Ta atoms form an endless network of sites under 4.7 Å apart. Each functional relaxed the atoms and the lattice itself, and went on downhill wherever a vibration at Γ was unstable, alone or with a strain, whose stiffness was taken from the learned potential. So only distortions with this cell's period were tried. Force constants are by central differences: along all 69 directions in PBEsol, and along the soft and polar ones (11 in r²SCAN+rVV10 and 12 in the LDA) in the others, with PBEsol's between the rest. Optical permittivities and Born charges are by perturbation theory, which VASP doesn't have for meta-GGAs. So each permittivity that is labelled r²SCAN+rVV10 has that functional's structure and forces, but PBEsol's optical part and Born charges on that structure. For fields of 1 MV/cm, the atoms are relaxed at fixed strain under the field's forces on their zero-field Born charges, with the symmetry that the field leaves. Gaps are on a finer mesh through Γ. A hybrid's is for the r²SCAN+rVV10 structure, as PBEsol's gap there plus the hybrid's change from it on a coarse mesh. The dielectric-dependent hybrid is PBE0 with its share of exact exchange set to 1 over PBEsol's mean optical permittivity there.", "definitions": "Permittivities are relative and at fixed strain, for one domain with classical ions at 0 K, and have no part from moving walls, hopping defects or carriers. a, b and c are the conventional axes of the ideal rutile structure, as this cell deforms them. Where it shears them, values along a, b and c are along the three perpendicular directions that lie nearest to them. A mean is a third of the trace. A numerical range is for every force constant being 0.1 eV/Å² stiffer or softer, and a permittivity is given as over a value where a direction that carries a dipole is too flat to resolve. The permittivity between two fields is the change in electric displacement over the change in field, each applied to the relaxed cell. An axis's soft mode is the lowest transverse vibration that gives at least a tenth of the ions' permittivity along it, or else the one that gives most. Where several give about a tenth, a slight change in the forces can change which that is. A negative frequency is an imaginary one. A polar distortion is one that allows a polarisation which the ions on their ideal sites wouldn't, and may be only a dopant's off-centring. Shifts are from the nearest ideal sites, less the anions' mean shift. Their polarisation has no part from the electrons, and includes that of the atoms that move around a dopant or vacancy, which isn't ferroelectricity. Space groups hold within 0.012 Å, and coordinations are Hoppe's effective ones. A cell's framework is the bonds of the cations on Ti's sites, up to 1.3 times each one's mean length. The cell counts as its phase while it keeps most of the ideal framework's bonds, gains few others, and keeps roughly its shape, so it may be tilted, distorted, or rebuilt around a dopant.", "known_errors": ["Against measurements, where the first method is judged by marks that were set beforehand. In these checks alone, a cell with any polar distortion counts as having a 1/ε of 0, since none of the measured crystals is ferroelectric.", "1/ε of rutile, anatase, SnO₂ and GeO₂ at room temperature, in r²SCAN+rVV10, PBEsol and the LDA: 7 values are off by a mean 27%, 31% and 21%, or with signs −23%, −31% and −19% (mark 20%). That misses.", "1/ε of rutile, titanates and BaZrO₃ under 50 K, in r²SCAN+rVV10, PBEsol and the LDA: 6 values are off by a mean 32%, 49% and 31%, or with signs −27%, −49% and −2.7% (mark 20%). That misses.", "1/ε between undoped oxides or their axes, in r²SCAN+rVV10, PBEsol and the LDA: 20 changes are off by 23%, 24% and 26% of their mean size (mark 50%); the sign is right in 20, 20 and 20 of 20 (mark 80%). That passes. Scored again afterwards, with each polar cell's own permittivity: 20 changes are off by 24%, 26% and 26% of their mean size; the sign is right in 20, 19 and 20 of 20.", "1/ε with doping or alloying, in rutile, perovskites and MgO, where Al in rutile has only a sign, in r²SCAN+rVV10, PBEsol and the LDA: 7 changes are off by 132%, 122% and 136% of their mean size (mark 50%); the sign is right in 8, 5 and 7 of 10 (mark 80%). That misses. Scored again afterwards, with each polar cell's own permittivity: 7 changes are off by 62%, 72% and 63% of their mean size; the sign is right in 8, 6 and 7 of 10.", "SrTiO₃'s permittivity between ±1 MV/cm at room temperature, from a fit that is probably extrapolated, and which of two directions in rutile a field lowers more, in r²SCAN+rVV10, PBEsol and the LDA: 1 value is off by 39%, 54% and 17%, or with signs 39%, 54% and 17% (mark 30%); the sign is right in 1, 1 and 1 of 1 (mark 100%). That misses.", "Undoped oxides' soft modes at room temperature, in r²SCAN+rVV10, PBEsol and the LDA: 11 values are off by a mean 17%, 27% and 15%, or with signs −14%, −27% and −9% (mark 15%). That misses.", "Undoped oxides' lattice constants at room temperature, in r²SCAN+rVV10, PBEsol and the LDA: 12 values are off by a mean 0.2%, 0.3% and 1.2%, or with signs −0.2%, −0.3% and −1.2% (mark 0.5%). That passes.", "Undoped oxides' optical permittivity, which for the first method is PBEsol's on its structure, in r²SCAN+rVV10, PBEsol and the LDA: 7 values are off by a mean 15%, 16% and 15%, or with signs 15%, 16% and 15% (mark 10%). That misses.", "Undoped oxides' gaps, mostly optical ones, in HSE06, the dielectric-dependent hybrid, r²SCAN+rVV10, PBEsol and the LDA: 18 values are off by a mean 8%, 6%, 29%, 42% and 40%, or with signs −2.6%, 3.0%, −29%, −42% and −40% (mark 10%); 11 changes are off by 38%, 20%, 38%, 48% and 43% of their mean size (mark 50%); the sign is right in 10, 11, 10, 9 and 10 of 11 (mark 80%). That passes.", "Undoped rutile TiO₂ is much too soft here. Its permittivity in r²SCAN+rVV10 is about 270 along a and 440 along c, against a measured 90 and 167 at room temperature, and 115 and 251 at 4 K (Samara and Peercy). So it probably turns polar too readily with strain or dopants. In PBEsol even the stress-free crystal distorts, by its vibration at (½, ½, ¼), which the real one doesn't.", "A ferroelectric cell's permittivity is that of one frozen domain. So a dopant or strain that makes it more polar can lower it here, and yet raise it at room temperature, by bringing the Curie point nearer. No such permittivity has a check against measurements.", "A finer k-mesh moved a soft mode's force constant by up to 0.1 eV/Å² in rutile, anatase and SrTiO₃, which is about 3% of a permittivity of 100, and 30% of one of 1,000. Equivalent axes can differ by as much. Four cases were repeated whole on finer meshes, which moved their gaps by under 1%.", "In the first 63 repeats in Quantum ESPRESSO, with other potentials, PBEsol's 1/ε differed by a median 3%. Soft crystals differed more: KTaO₃'s permittivity was about 330 here and 2,500 there, and BaO's 109 and 75.", "A doped cell is one arrangement, and not an average over them. So the arrangement, and the cell's shape, can decide the sign of a change, and of a trend with the share.", "The learned potential slightly favours polar forms. Of the first 135 cells that were searched again from another seed, two ended lower, by 1 and 4 meV per formula unit. "], "doubts": ["Some of these results are doubtful; see the notes after them."], "principal_static_permittivities": {"PBEsol": [33.2, 71.1, 740], "LDA": [36.9, 66.0, 417]}, "optical_permittivity_along_a_b_c": {"PBEsol": [5.96, 5.96, 6.93], "LDA": [6.11, 6.11, 7.07]}, "along c (the most polarisable axis in PBEsol)": {"static_permittivity's_numerical_range": {"PBEsol": [510, 1410], "LDA": [342, 540]}, "permittivity_between_fields_of_±1_MV_per_cm": {"PBEsol": 288, "LDA": 225}, "polarisation_gained_in_each_field_uC_per_cm2": {"PBEsol": [16.57, 34.22], "LDA": [19.81, 19.81]}, "energy_stored_in_each_field_J_per_cm3": {"PBEsol": [6.14, 5.96], "LDA": [7.72, 7.72]}}, "its_share_of_the_ions'_permittivity": {"PBEsol": [0.1, 0.1, 0.93], "LDA": [0.24, 0.24, 0.9]}, "the_cell's_lowest_and_highest_optical_vibration_per_cm": {"PBEsol": [36, 833]}, "gap_eV": {"PBEsol": 2.2, "LDA": 2.15, "HSE06": 3.76, "dielectric-dependent hybrid": 3.64}, "dielectric-dependent_hybrid's_share_of_exact_exchange": 0.158, "space_group": {"r²SCAN+rVV10": "Imma", "PBEsol": "Ima2, with a polar distortion", "LDA": "Imma"}, "a_b_c_A": {"PBEsol": [4.672, 4.672, 3.046], "LDA": [4.63, 4.63, 3.022]}, "angles_deg": {"PBEsol": [90.0, 90.0, 89.2], "LDA": [90.0, 90.0, 89.4]}, "volume_per_formula_unit_A3": {"PBEsol": 33.24, "LDA": 32.39}, "polarisation_of_the_ions'_shifts_by_formal_charges_uC_per_cm2": {"PBEsol": 5.0, "LDA": 0.0}, "changes": {"from": "rutile TiO₂, stress-free", "the permittivity between fields of ±1 MV/cm along the most polarisable axis": {"PBEsol": -127.0, "LDA": -47.0, "methods_agree_on_the_sign": "yes"}, "the gap, in eV": {"PBEsol": 0.33, "LDA": 0.31, "HSE06": 0.36, "dielectric-dependent hybrid": 0.64, "methods_agree_on_the_sign": "yes"}}, "notes_on_the_results": {"doubts": ["In r²SCAN+rVV10, PBEsol and the LDA a vibration that carries a dipole is so soft that the static permittivity along c (the most polarisable axis in PBEsol) is uncertain by more than 20%.", "The cell has a polar distortion in PBEsol but not in r²SCAN+rVV10 and the LDA, so their static permittivities lie on opposite sides of a polar instability.", "In PBEsol a field of 1 MV/cm seems to switch the cell to another polarisation or form, which may even lie slightly lower, so the permittivity between the fields includes that jump, and may not be reversible.", "In PBEsol the cell is polar, so its permittivity may be a frozen ferroelectric's, and far from that at room temperature."]}, "run_times": ["a search with the learned potential PET-MAD, 3 runs (24 atoms): 80 to 152 s each on 16 vCPUs (AMD EPYC).", "a search with the learned potential PET-MAD, 3 runs (24 atoms): 144 to 190 s each on 32 vCPUs (AMD EPYC).", "PBEsol relaxation in VASP, 21 runs (24 atoms): 76 to 533 s each on 16 vCPUs (AMD EPYC, Intel Xeon).", "PBEsol forces on displaced atoms in VASP, 7 runs (24 atoms): 942 to 1,820 s each on 16 vCPUs (AMD EPYC).", "r²SCAN+rVV10 relaxation in VASP, 6 runs (24 atoms): 533 to 1,607 s each on 16 vCPUs (AMD EPYC, Intel Xeon).", "PBEsol permittivity and Born charges by perturbation theory in VASP, 3 runs (24 atoms): 728 to 1,903 s each on 16 vCPUs (AMD EPYC).", "r²SCAN+rVV10 forces on displaced atoms in VASP, 9 runs (24 atoms): 465 to 1,372 s each on 16 vCPUs (AMD EPYC, Intel Xeon).", "r²SCAN+rVV10 relaxation under constant forces in VASP, 3 runs (24 atoms): 1,322 to 1,879 s each on 16 vCPUs (AMD EPYC, Intel Xeon).", "r²SCAN+rVV10 levels on a fine mesh in VASP (24 atoms): 594 s on 16 vCPUs (AMD EPYC).", "PBEsol relaxation under constant forces in VASP, 2 runs (24 atoms): 516 to 821 s each on 16 vCPUs (AMD EPYC).", "PBEsol levels on a fine mesh in VASP, 4 runs (24 atoms): 232 to 398 s each on 16 vCPUs (AMD EPYC, Intel Xeon).", "LDA relaxation in VASP, 3 runs (24 atoms): 119 to 623 s each on 16 vCPUs (AMD EPYC, Intel Xeon).", "LDA forces on displaced atoms in VASP, 5 runs (24 atoms): 122 to 1,191 s each on 16 vCPUs (AMD EPYC, Intel Xeon).", "LDA permittivity and Born charges by perturbation theory in VASP (24 atoms): 1,057 s on 16 vCPUs (AMD EPYC).", "LDA relaxation under constant forces in VASP (24 atoms): 482 s on 16 vCPUs (AMD EPYC).", "LDA levels on a fine mesh in VASP (24 atoms): 435 s on 16 vCPUs (AMD EPYC).", "HSE06 single point in VASP, 3 runs (24 atoms): 805 to 2,399 s each on 32 vCPUs (AMD EPYC, Intel Xeon).", "dielectric-dependent hybrid single point in VASP (24 atoms): 721 s on 32 vCPUs (Intel Xeon)."]}